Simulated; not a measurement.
{"formula": "Ag2HgSiTe2Se2", "space_group": "C2", "property": "surface energy and band edges", "of": {"face": "(0 0 1)", "terminations": ["half a plane of Hg, with Te at 0.95 Å beneath it as cut", "half a plane of Hg, with Te at 0.95 Å beneath it as cut"]}, "method": {"name": "r²SCAN+rVV10 on a slab, with HSE06 for the band edges that are marked so", "program": "dft", "known_error": "In our tests on ten faces, ionisation energies were on average 0.4 eV off in HSE06 and 0.8 in r²SCAN, and up to 1.1 and 1.7 too low (MgO), and seven faces' affinities 0.3 and 0.4 eV off on average, and up to 0.9 and 1.2; the surface energy is untested."}, "notes": ["The cut leaves half of one plane on each side, and a face that ends in a whole plane can have very different values.", "The cut breaks 4.9 Ag–Te (2.76 Å), 2.5 Hg–Se (2.84 Å) and 2.5 Hg–Te (2.78 Å) bonds per nm², for the two new faces together.", "The slab's two sides end in the same planes, but their atoms may lie differently, so its energy and stress are their means, and any pair of numbers has one for each.", "The slab is bare and stoichiometric. A learned potential (PET-OMat) chose its cut and starting positions, from which r²SCAN+rVV10 relaxed it, with its middle held. A reconstruction may have been missed.", "The remaining notes are on the crystal's structure and ground state.", "r²SCAN+rVV10 puts Cu's and Ag's filled d levels too high, so such a compound's gap is typically 0.6 to 1.1 eV too narrow, and can close.", "With spin–orbit coupling a gap in r²SCAN+rVV10 is usually too narrow, so it needn't be nearer the real one than the gap without."], "caution": "Some of these results are doubtful; see the notes after them.", "values": {"mean_surface_energy_J_per_m2": 0.37, "ionisation_energy_eV": [5.13, 5.09], "electron_affinity_eV": [4.55, 4.51], "ionisation_energy_hse06_eV": [5.41, 5.37], "electron_affinity_hse06_eV": [4.4, 4.36], "mean_tensile_surface_stress_averaged_over_directions_N_per_m": 0.1, "outer_atoms_move_out_from_slab_middle_A": [{"Hg": -1.17}, {"Hg": -1.19}]}, "structure": {"cell": {"a": 13.377, "b": 6.056, "c": 6.024, "beta": 115.11}, "sites": [["Ag", "4c", 0.2454, 0, 0.292], ["Hg", "2a", 0, 0.609, 0], ["Si", "2b", 0, 0.0854, 0.5], ["Te", "4c", 0.1346, 0.8299, 0.8264], ["Se", "4c", 0.1062, 0.2772, 0.3553]], "relaxed_in": "r²SCAN+rVV10", "starting_structure": "a calculated one from the Open Quantum Materials Database", "slab": {"atoms": 64, "thickness_A": 21.8, "surface_cell": {"a": 7.34, "b": 11.28, "gamma": 102.0}}}, "ground_state": {"method": "r²SCAN+rVV10", "program": "dft", "energy_above_hull_meV_per_atom": 67, "magnetic_order": "none"}, "notes_on_the_results": {"notes": ["Relaxing moves Hg atoms by up to 1.3 Å, so the values are of a face that has rearranged, and may no longer end as it was cut.", "The values leave out spin–orbit coupling, which takes the crystal's gap from 0.58 to 0.46 eV, and can move both band edges.", "Another cut of this face, which the learned potential puts about as low or lower, wasn't calculated to the end or failed a check."]}, "run_times": {"this_property": ["The learned potential PET-OMat, first guess at the structure, which DFT may not use (8 atoms): 9 s on 4 vCPUs (AMD EPYC).", "The learned potential PET-OMat, screening and relaxations of candidate slabs, 3 runs (at most 128 atoms): from 78 s (1 face) to 6.8 min (15 faces) on 16 vCPUs (AMD EPYC), summing to 11 min.", "r²SCAN+rVV10 relaxation in a fixed cell, 9 runs (cell with vacuum): from 46 s (24 atoms, 16 k-points, 7 steps) to 2.5 min (64 atoms, 6 k-points, 9 steps) on 16 vCPUs (AMD EPYC), summing to 13 min.", "r²SCAN+rVV10 single point, 23 runs: from 21 s (24 atoms, 25 k-points, cell with vacuum) to 5.6 min (64 atoms, 40 k-points, cell with vacuum) on 16 vCPUs (AMD EPYC), summing to 34 min.", "r²SCAN+rVV10 single point, 3 runs: from 31 s (24 atoms, 9 k-points, cell with vacuum) to 41 s (8 atoms, 150 k-points) on 4 vCPUs (AMD EPYC), summing to 1.7 min.", "r²SCAN+rVV10 single point with band energies, 4 runs (cell with vacuum): from 51 s (32 atoms, 25 k-points, bands at 16 k-points) to 3.4 min (64 atoms, 12 k-points, bands at 17 k-points) on 16 vCPUs (AMD EPYC), summing to 8.5 min.", "r²SCAN+rVV10 single point with band energies, 2 runs (8 atoms, bands at 1 k-point): 19 s (75 k-points) and 22 s (100 k-points) on 4 vCPUs (AMD EPYC).", "HSE06 single point with band energies (8 atoms, 75 k-points, bands at 3 k-points): 33 s on 16 vCPUs (AMD EPYC).", "HSE06 single point (8 atoms, 75 k-points): 64 s on 16 vCPUs (AMD EPYC).", "HSE06 single point, 4 runs (cell with vacuum): from 68 s (24 atoms, 9 k-points) to 7.0 min (48 atoms, 6 k-points) on 16 vCPUs (AMD EPYC), summing to 17 min.", "Together these used 23 vCPU-hours.", "These runs were for 6 cuts of its faces together."]}}